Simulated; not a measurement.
{"material": "Mo on GaP(110)", "family": "semiconductors under one contact", "design": {"semiconductor": "GaP", "face": "(110)", "contact": "Mo"}, "name": "Mo on GaP(110)", "semiconductor": "GaP", "semiconductor_face": "(110)", "contact": "Mo", "contact_structure": "bcc", "contact_space_group": "Im-3m", "spin": "none, so any magnetic order is left out", "terminating_element": null, "segregated_element": null, "method": "Periodic cells of alternating semiconductor and contact, each with two interfaces and its own orientation of the contact, which takes the strain. The learned potential PET-MAD chose each cell's endings and arrangement. Our DFT code then relaxed all but the semiconductor's middle in r²SCAN (PAW, 480 eV). A barrier joins r²SCAN's Fermi level to the bulk's HSE06 band edges through the electrostatic potential in that middle, with spin–orbit coupling in the valence edge. It and the interface energy are means of the cell's two interfaces. The interface energy is against the bulk semiconductor and the strained contact, whose strain energy is the learned potential's, at the chemical potentials given, and against the pure element for any added atoms. A relaxation has settled once its forces are under 0.12 eV/Å and the next step promises under 0.03 eV, or once they are under 0.35 eV/Å and two steps have gained under 0.03 eV.", "check_against_measurements": {"summary": "The calculated electron barriers were compared with 84 published values, for cleanly laid metals and a few silicides on 16 semiconductors, and their difference between two semiconductors under one contact was 0.42 eV off (root mean square), or 0.38 eV without two partly finished cases. Diamond, SiC, GaN and ZnO were then set aside, as their barriers had been 0.6 to 1.2 eV off in separate checks of changing the contact, and on the other eleven it was 0.30 eV off, against 0.58 eV for predicting none, with barriers that were 0.16 eV too low on average, and nearly 0.4 eV on ZnS, ZnTe and CdTe. The difference between two contacts on one III–V crystal was worse than predicting none, and so was that between two nitrides or other such compounds on Si or Ge. On Ge, counting a later comparison, six of the seven contacts that were calculated under 0.35 eV measure 0.49 to 0.60. The ordered alloys, InAs, GaSb, AlSb, AlP, BP, BAs, BeTe, CdSe, the polar faces of CdS, compound contacts on any of these but Si and Ge, hole barriers, interface energies and the effect of changing the face are unchecked.", "properties": {"electron barrier": {"bar": "missed, with an error in a change of 0.42 eV, against a bar of 0.40 and 1.50 for predicting no change, once two partly finished cases are counted", "least_change_taken_as_resolved": "0.45 eV"}}, "failed": {"a barrier's change between two contacts on one III–V crystal": "an error in a change of 0.22 eV, against a bar of 0.40 and 0.17 for predicting no change", "a barrier's change between two nitrides or other such compounds on Si or Ge": "an error in a change of 0.36 eV, against a bar of 0.40 and 0.26 for predicting no change"}}, "notes": ["with one cell, the barrier is that of the arrangement found, and another search could give a different one", "every interface is clean and at 0 K; the search lets the outer 3 to 4 Å of each crystal mix, which for a reactive metal can take up most or all of the contact, as that may be only 11 Å thick", "the search is short and can miss the lowest arrangement, and the barriers have no image lowering or band bending", "the k-mesh is shifted to leave out the zone's centre, so states at a band's very edge aren't sampled; a negative barrier means that the Fermi level lies in the band, and its size is rough", "VASP supplied the band edges' small steps from the k-mesh to the true extrema, and the spin–orbit shift"], "electron_barrier_eV": 0.95, "hole_barrier_eV": 1.28, "hse06_band_gap_eV": 2.23, "interface_energy_J_per_m2": 1.17, "values_are": "means over the cells", "cells_without_a_result": 0, "barrier_standard_error_eV": 0.14, "barrier_standard_error_is": "from the 0.14 eV by which such a contact's cells usually scatter", "chemical_potentials_against_the_elements_eV": {"Ga": -0.53, "P": -0.53, "Mo": 0.0}, "cells": [{"contact_face": "(110)", "contact_strains_percent": [-0.1, -0.1], "area_angstrom2": 42.0, "formula": "Ga30Mo34P28", "electron_barrier_eV": 0.95, "hole_barrier_eV": 1.28, "interface_energy_J_per_m2": 1.17, "k_mesh": [6, 4, 1], "largest_force_eV_per_angstrom": 0.073, "relaxation_settled": true, "thickest_mixed_layer_angstrom": 0.3, "contact_atoms": 34, "contact_atoms_over_3.6_angstrom_from_the_semiconductors": 16, "structure_from_the_learned_potential": {"lattice_angstrom": [[0.0, 5.45, 0.0], [-7.707, 0.0, 0.0], [0.615, 0.896, 40.41]], "species": ["Mo", "Mo", "Mo", "Mo", "Mo", "Mo", "Ga", "Mo", "Mo", "Mo", "Mo", "Mo", "P", "P", "Ga", "Ga", "Ga", "P", "Ga", "P", "P", "P", "Ga", "Ga", "Ga", "Ga", "P", "P", "Ga", "P", "Ga", "P", "Ga", "P", "Ga", "P", "Ga", "P", "Ga", "P", "Ga", "P", "Ga", "P", "Ga", "P", "Ga", "P", "Ga", "P", "Ga", "P", "Ga", "P", "Ga", "P", "P", "P", "Ga", "Ga", "Ga", "P", "Ga", "P", "Ga", "Ga", "P", "P", "Mo", "Mo", "Mo", "Mo", "Mo", "Ga", "Mo", "Mo", "Mo", "Mo", "Mo", "Mo", "Mo", "Mo", "Mo", "Mo", "Mo", "Mo", "Mo", "Mo", "Mo", "Mo", "Mo", "Mo"], "cartesian_positions_angstrom": [[-2.312, 3.536, -17.848], [-7.464, 4.494, -17.84], [-4.914, 5.402, -17.786], [-2.364, 0.837, -17.798], [-7.463, 1.769, -17.794], [-4.897, 2.675, -17.757], [-3.506, 4.352, -15.692], [-1.077, 5.471, -15.623], [-1.037, 2.799, -15.599], [-6.274, 0.793, -15.578], [-6.172, 3.538, -15.506], [-3.633, 1.653, -15.381], [-1.854, 1.527, -13.725], [-5.404, 2.068, -13.684], [-4.721, 5.085, -13.641], [-7.603, 4.652, -13.592], [-1.934, 2.67, -11.639], [-3.84, 4.178, -11.618], [-5.694, 2.732, -11.43], [-7.686, 3.99, -11.41], [-1.944, 1.385, -9.651], [-5.752, 1.318, -9.597], [-3.823, 5.443, -9.626], [-0.015, 5.484, -9.591], [-1.918, 2.729, -7.699], [-5.773, 2.728, -7.689], [-3.843, 4.078, -7.711], [0.004, 4.091, -7.694], [-3.849, 0.0, -5.778], [-5.777, 1.359, -5.777], [0.003, 0.004, -5.765], [-1.923, 1.359, -5.784], [-1.927, 2.725, -3.854], [-3.854, 4.088, -3.854], [-5.781, 2.725, -3.854], [0.0, 4.088, -3.854], [0.0, 0.0, -1.927], [-1.927, 1.362, -1.927], [-3.854, 0.0, -1.927], [-5.781, 1.362, -1.927], [-5.781, 2.725, 0.0], [0.0, 4.088, 0.0], [-1.927, 2.725, 0.0], [-3.854, 4.088, 0.0], [-3.854, 0.0, 1.927], [-5.781, 1.362, 1.927], [0.0, 0.0, 1.927], [-1.927, 1.362, 1.927], [-1.927, 2.725, 3.854], [-3.854, 4.088, 3.854], [-5.781, 2.725, 3.854], [0.0, 4.088, 3.854], [-0.005, -0.0, 5.775], [-1.926, 1.352, 5.787], [-3.855, 0.002, 5.768], [-5.788, 1.359, 5.773], [-3.845, 4.041, 7.674], [-0.034, 4.105, 7.724], [-5.813, 2.753, 7.668], [-1.915, 2.713, 7.701], [-3.788, 5.449, 9.51], [-5.78, 1.255, 9.485], [-0.027, 5.382, 9.717], [-1.933, 1.442, 9.692], [-5.697, 1.924, 11.664], [-2.815, 2.35, 11.714], [-3.495, 4.778, 11.76], [-7.654, 4.244, 11.803], [-1.726, 4.374, 13.461], [-4.265, 0.803, 13.58], [-4.365, 3.508, 13.659], [-6.833, 5.51, 13.68], [-6.876, 2.736, 13.701], [-1.597, 1.624, 13.768], [-2.988, 5.39, 15.834], [-5.552, 4.486, 15.871], [-0.454, 3.553, 15.875], [-3.007, 2.664, 15.865], [-5.558, 1.757, 15.916], [-0.405, 0.799, 15.922], [-1.716, 4.461, 18.132], [-1.715, 1.738, 18.124], [-4.276, 0.826, 18.115], [-6.85, 5.365, 18.126], [-4.267, 3.569, 18.113], [-6.842, 2.659, 18.106], [-3.002, 5.366, 20.361], [-3.006, 2.637, 20.356], [-5.553, 1.756, 20.37], [-0.424, 0.844, 20.368], [-5.559, 4.461, 20.385], [-0.433, 3.549, 20.368]]}, "structure_relaxed_in_r2scan": {"lattice_angstrom": [[0.0, 5.45, 0.0], [-7.707, 0.0, 0.0], [0.649, 0.881, 40.392]], "species": ["Mo", "Mo", "Mo", "Mo", "Mo", "Mo", "Ga", "Mo", "Mo", "Mo", "Mo", "Mo", "P", "P", "Ga", "Ga", "Ga", "P", "Ga", "P", "P", "P", "Ga", "Ga", "Ga", "Ga", "P", "P", "Ga", "P", "Ga", "P", "Ga", "P", "Ga", "P", "Ga", "P", "Ga", "P", "Ga", "P", "Ga", "P", "Ga", "P", "Ga", "P", "Ga", "P", "Ga", "P", "Ga", "P", "Ga", "P", "P", "P", "Ga", "Ga", "Ga", "P", "Ga", "P", "Ga", "Ga", "P", "P", "Mo", "Mo", "Mo", "Mo", "Mo", "Ga", "Mo", "Mo", "Mo", "Mo", "Mo", "Mo", "Mo", "Mo", "Mo", "Mo", "Mo", "Mo", "Mo", "Mo", "Mo", "Mo", "Mo", "Mo"], "cartesian_positions_angstrom": [[-2.33, 3.57, -17.865], [-7.486, 4.499, -17.852], [-4.943, 5.437, -17.817], [-2.374, 0.857, -17.798], [-7.479, 1.778, -17.785], [-4.912, 2.704, -17.77], [-3.54, 4.429, -15.734], [-1.08, 5.521, -15.59], [-1.074, 2.835, -15.587], [-6.287, 0.815, -15.611], [-6.164, 3.524, -15.545], [-3.619, 1.728, -15.461], [-1.865, 1.514, -13.74], [-5.408, 2.07, -13.707], [-4.763, 5.114, -13.635], [-7.57, 4.619, -13.606], [-1.944, 2.652, -11.655], [-3.839, 4.172, -11.622], [-5.688, 2.731, -11.439], [-7.693, 3.967, -11.424], [-1.942, 1.373, -9.65], [-5.752, 1.306, -9.606], [-3.82, 5.428, -9.633], [-0.016, 5.467, -9.62], [-1.915, 2.72, -7.711], [-5.773, 2.72, -7.706], [-3.841, 4.071, -7.71], [0.007, 4.088, -7.701], [-3.848, -0.003, -5.786], [-5.777, 1.36, -5.78], [0.005, -0.002, -5.776], [-1.92, 1.358, -5.784], [-1.927, 2.725, -3.854], [-3.854, 4.088, -3.854], [-5.781, 2.725, -3.854], [0.0, 4.088, -3.854], [0.0, 0.0, -1.927], [-1.927, 1.362, -1.927], [-3.854, 0.0, -1.927], [-5.781, 1.362, -1.927], [-5.781, 2.725, 0.0], [0.0, 4.088, 0.0], [-1.927, 2.725, 0.0], [-3.854, 4.088, 0.0], [-3.854, 0.0, 1.927], [-5.781, 1.362, 1.927], [0.0, 0.0, 1.927], [-1.927, 1.362, 1.927], [-1.927, 2.725, 3.854], [-3.854, 4.088, 3.854], [-5.781, 2.725, 3.854], [0.0, 4.088, 3.854], [0.002, -0.004, 5.785], [-1.921, 1.35, 5.782], [-3.852, -0.002, 5.781], [-5.782, 1.362, 5.776], [-3.835, 4.031, 7.679], [-0.024, 4.1, 7.726], [-5.808, 2.742, 7.694], [-1.902, 2.703, 7.709], [-3.776, 5.456, 9.512], [-5.78, 1.243, 9.501], [-0.029, 5.374, 9.736], [-1.925, 1.444, 9.698], [-5.646, 1.914, 11.677], [-2.839, 2.394, 11.712], [-3.51, 4.796, 11.78], [-7.666, 4.22, 11.816], [-1.721, 4.441, 13.529], [-4.262, 0.788, 13.619], [-4.373, 3.531, 13.685], [-6.87, 5.547, 13.659], [-6.882, 2.776, 13.671], [-1.636, 1.691, 13.815], [-2.996, 5.411, 15.847], [-5.562, 4.489, 15.857], [-0.453, 3.564, 15.871], [-3.032, 2.686, 15.905], [-5.572, 1.758, 15.924], [-0.416, 0.82, 15.933], [-1.718, 4.476, 18.13], [-1.713, 1.752, 18.129], [-4.29, 0.834, 18.113], [-6.859, 5.381, 18.124], [-4.28, 3.575, 18.11], [-6.844, 2.673, 18.108], [-2.993, 5.375, 20.338], [-2.997, 2.648, 20.342], [-5.551, 1.76, 20.349], [-0.41, 0.854, 20.346], [-5.563, 4.474, 20.363], [-0.423, 3.562, 20.345]]}}], "notes_on_the_results": {"notes": ["the chemical potentials given are in the middle of the range that the two crystals allow; the search could add or remove atoms at those, as if from a reservoir, and the interface energy includes what that gained; had the two crystals been their only source, with pure elements left over, the same cells would give about 1.4 J/m², or less if those elements reacted in turn"]}, "run_times": ["structure search with the learned potential PET-MAD (92 atoms): 269 s on 16 vCPUs (Intel Xeon).", "r²SCAN relaxation in our DFT code (92 atoms): 244 s on 16 vCPUs (AMD EPYC).", "r²SCAN single point in our DFT code (92 atoms): 372 s on 16 vCPUs (AMD EPYC)."]}